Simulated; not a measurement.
{"formula": "La2IrPdZn", "space_group": "P4/nmm", "property": "orbital make-up of the electronic states", "method": {"name": "r²SCAN, with Löwdin's projections of the states", "program": "our DFT code", "known_error": "In our tests on 61 crystals, our DFT code and VASP agreed within 0.05 eV on a centre and 1 point on a share nine times in ten, but another choice of orbitals often changes a share by 10 to 60% of itself, and typically moves a centre by 0.1 eV, or by 0.3 for an early metal's d and 0.7 for a metal's p."}, "notes": ["Our DFT code projects the states on free atoms' orbitals, made orthogonal by Löwdin's method, and our own script averages over energy, so counts and shares are approximate.", "A shell's centre is the mean energy of the middle 80% of its filled states, over all its element's atoms, and its marks are the means around their 10% and 90% points. Its count includes its share of the bonds, so a formally empty shell has one too.", "In our tests against measurement (in arXiv:1505.05245 and arXiv:2007.11150), r²SCAN put the d states of Zn and Cd 1.6 to 3.2 eV too high.", "Energies are from the Fermi level, and states are counted down to −12 eV, or −17 for La 5d and Zn 3d. A shell may have gaps between its marks, so its centre is a mean and needn't be a level. Weight in a distant band can pull a mark far out, and the centre too.", "Densities of states are of both spins, and are converged to about 5%, except beside narrow peaks and in dips. Those at the Fermi level are averaged over about 0.1 eV, so beside a steep edge they take in its tail.", "The rest of the states lies in shells that aren't named, such as most elements' outer s, or in no orbital, as between the atoms. Most metals' empty p shells aren't projected on, so their neighbours' counts and shares take in part of that weight.", "The d shell of La is wide enough to take in part of the neighbours' states, so its weight in the filled states and at the Fermi level can be too high.", "The f shell of La is empty in the free atom, so its count is mixed in from other states, and its weight in the filled states and at the Fermi level depends much on the projection.", "These states are calculated without spin–orbit coupling, which would split Ir 5d."], "values": {"filled_shells": {"La 5d": {"electrons_per_atom": 2.1, "centre_eV": -2.36, "lower_mark_eV": -4.2, "upper_mark_eV": -0.4}, "La 4f": {"electrons_per_atom": 0.2, "centre_eV": -2.01, "lower_mark_eV": -3.2, "upper_mark_eV": -0.4}, "Ir 5d": {"electrons_per_atom": 8.1, "centre_eV": -2.33, "lower_mark_eV": -3.1, "upper_mark_eV": -1.6}, "Pd 4d": {"electrons_per_atom": 9.4, "centre_eV": -3.25, "lower_mark_eV": -4.3, "upper_mark_eV": -2.5}, "Zn 3d": {"electrons_per_atom": 10.0, "centre_eV": -7.46, "lower_mark_eV": -7.7, "upper_mark_eV": -7.2}}, "states_at_the_fermi_level_per_eV_per_atom": 0.46, "mean_states_per_eV_per_atom_in_ranges_from_the_fermi_level": {"−1.5 to 0 eV": 0.45, "−0.3 to 0 eV": 0.51, "0 to 0.3 eV": 0.49, "0 to 1.5 eV": 0.72}, "shares_at_the_fermi_level_percent": {"La 5d": 50, "Ir 5d": 5, "Pd 4d": 5, "La 4f": 5, "the rest": 35}, "states_at_the_fermi_level_per_eV_per_atom_of_its_element": {"La 5d": 0.58, "La 4f": 0.054, "Ir 5d": 0.12, "Pd 4d": 0.12, "Zn 3d": 0.005}}, "structure": {"origin_choice": 2, "cell": {"a": 4.183, "c": 13.728}, "sites": [["La", "2c", 0.25, 0.25, 0.1896], ["La", "2c", 0.25, 0.25, 0.6058], ["Ir", "2c", 0.25, 0.25, 0.3864], ["Pd", "2c", 0.25, 0.25, 0.8837], ["Zn", "2a", 0.75, 0.25, 0]], "relaxed_in": "r²SCAN", "starting_structure": "a calculated one from the Alexandria database"}, "ground_state": {"method": "r²SCAN", "program": "our DFT code", "energy_above_hull_meV_per_atom": 55, "magnetic_order": "none"}, "notes_on_the_results": {"notes": ["Within 1.5 eV of the Fermi level the density of states, per eV and atom and averaged over about 0.1 eV, is highest (1.48) at the upper end of that range. Within 1.5 eV of the Fermi level it is lowest (0.20) at −0.85 eV."]}, "run_times": {"this_property": ["Our DFT code, r²SCAN single point with density of states (10 atoms, 243 k-points, 1,280-point k-mesh for the density of states): 28 s on 16 vCPUs (Intel Xeon)."]}}